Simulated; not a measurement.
{"step": "Mo(CH3C(CH2)(CH3)N)((CH3)3CN)* → Mo((CH3)3CN)* + CH3C(CH2)(CH3)N*", "face": "Mo(110)", "about": "Part of a network of reactions for the thermal atomic layer deposition of Mo on itself. The slab was cut from the crystal at rev-vdW-DF2's lattice (a = 3.149 Å), and is 6.7 Å thick, with its lowest 50% of atoms held. In rev-vdW-DF2's tests of this slab with Cl, CO and an adatom, a finer k-mesh than the energies' moved an energy of adsorption by up to 0.03 eV (1.5%), a wider cell (where the site was the same) by 0.02 eV (0.8%), and more held layers by 0.02 eV (0.9%), where the percentages are of those energies' mean size. ", "method": "Plane-wave PAW DFT in our DFT code. rev-vdW-DF2 made the structures and vibrations, from starts that learned potentials proposed, and r²SCAN+rVV10, optB88-vdW and RPBE are single points on those structures. optB88-vdW is close kin to rev-vdW-DF2, so their agreement shows little, and RPBE has no dispersion, so it binds large fragments too weakly. A star marks what is adsorbed. Each fragment is alone in its cell on a clean face, where a film that grows is crowded and rough. Energies are electronic, with no zero-point energy unless they say so. The slab is Mo100, with its lowest 50 atoms held, in a cell of 1.75 nm² by 25 Å, with a dipole correction. Its k-mesh is 2×2 shifted for structures and 3×3 for energies, which are extrapolated from a Gaussian smearing of 0.2 eV. Each energy had a search for lower electronic states. rev-vdW-DF2's also tested for a magnet, and the other methods have spin only where it found one. Wavenumbers are with the slab held still, so by the reduced mass the stretch of a bond to one of its atoms is too low, by up to about half where that atom is much the lighter. Reactants and products are each at their lowest found, and apart, from runs that aren't among those timed here. Atoms count as bonded within 1.22 times the sum of their covalent radii plus 0.1 Å, and hollows of different stacking aren't told apart.", "search": "The learned potential PET-MAD began 18 scans and 40 guesses with the bonds half made, and refined the lowest, which it also tried at 24 other places. Another learned potential climbed from 32 copies of the lowest tops. DFT tried 1 of the lowest paths, and a lower one may exist. Moves between sites and conformers are taken to be faster than the step. One calculator jumped between all these structures, which is the likely cause of any warning on its trajectory's energy.", "known_errors": ["Against 15 barriers of small molecules on Ru, Rh, Ir and NiAl, derived from measurements (three are those of functionals that match molecular beams, one of them RPBE), the mean absolute error was 0.41 eV (46% of the mean size) in rev-vdW-DF2, 0.50 (55%) in r²SCAN+rVV10, 0.35 (39%) in optB88-vdW and 0.16 (18%) in RPBE. On average rev-vdW-DF2 put the 7 from the gas 0.56 eV (77%) too low, the 5 splittings on the surface 0.29 eV (31%) too low and the 3 recombinations 0.28 eV (22%) too high. In rev-vdW-DF2, 29 differences between them of over 0.2 eV (0.87 on average) were 58% off, and 86% had the right sign. So rev-vdW-DF2 missed our pass mark (0.2 eV and 25%, with differences under 50% off and 85% right in sign). RPBE met it. Trends between faces are barely tested. No measured case had a halogen, a precursor or a large ligand, or was on Mo or a silicide.", "In all 26 whole reactions that were checked against tabulated enthalpies (of metal halides, carbonyls and RuO₄), all four methods put the way from the gaseous precursor to the film too far uphill, by a mean 1.6 to 1.9 eV a molecule (47% to 57% of the mean size). Their spread doesn't show this error, and how it's shared among the steps is unknown.", "A random 162 steps were searched again on PET-MAD alone, about three times as hard and from another seed. In rev-vdW-DF2 its top was over 0.1 eV lower (about 14% of a typical barrier) in 24, and that much higher in 11. Only 10 of the lower ones were converged saddles that lead to the products, and those were at most 0.5 eV lower.", "As a test of the program alone, VASP made r²SCAN+rVV10 single points on the same structures for 1099 steps of smaller fragments without spin. Its barriers differed from our DFT code's by a mean 0.004 eV (0.6% of their mean size), and by at most 0.03."], "outcome": "The top is a saddle that was converged on DFT's forces, with a negative curvature along its mode. DFT relaxations from its two sides gave the structures before and after it. Those could stop at 0.05 eV/Å, so either may be a shelf and no true minimum.", "top_above_the_reactants_eV": {"rev-vdW-DF2": 0.92, "r²SCAN+rVV10": 0.95, "optB88-vdW": 0.89, "RPBE": 0.81, "range": "0.14 eV, 16% of their mean size (0.06 eV without RPBE)"}, "reaction_energy_eV": {"rev-vdW-DF2": 0.12, "r²SCAN+rVV10": 0.14, "optB88-vdW": 0.07, "RPBE": -0.11, "range": "0.25 eV, 227% of their mean size (0.07 eV without RPBE)", "signs": "differ, but only by RPBE's"}, "rates": {"about": "By transition-state theory, at kT/h over the highest in free energy of the top and the two sides, with no tunnelling, diffusion or count of equivalent paths. Where two fragments meet, a constant is per site, and is to be multiplied by both coverages. The adsorbate's atoms vibrate harmonically on a rigid slab, with imaginary modes and those under 50 cm⁻¹ raised to that, which understates the entropy of what is loosely bound.", "°C": [200, 300, 400], "forward": {"rev-vdW-DF2_zero_point_change_to_the_top_eV": -0.05, "rev-vdW-DF2_prefactor_over_the_top_at_300_°C_per_s": "1.5e+13", "log10_rate_constant_per_s": {"rev-vdW-DF2": [3.9, 5.5, 6.7], "r²SCAN+rVV10": [3.4, 5.2, 6.4], "optB88-vdW": [4.1, 5.7, 6.9], "RPBE": [5.0, 6.4, 7.5], "range": [1.6, 1.2, 1.1], "range_without_RPBE": [0.7, 0.5, 0.5]}}, "backward": {"rev-vdW-DF2_zero_point_change_to_the_top_eV": -0.05, "rev-vdW-DF2_prefactor_over_the_top_at_300_°C_per_s": "4.2e+12", "log10_rate_constant_per_s": {"rev-vdW-DF2": [4.7, 6.1, 7.1], "r²SCAN+rVV10": [4.5, 5.9, 7.0], "optB88-vdW": [4.3, 5.8, 6.8], "RPBE": [3.3, 5.0, 6.1], "range": [1.4, 1.1, 1.0], "range_without_RPBE": [0.4, 0.3, 0.3]}}}, "in_rev-vdW-DF2": {"apart": {"Mo(CH3C(CH2)(CH3)N)((CH3)3CN)*": "Mo to 4 Mo; C to 2 Mo; H to 1 Mo; N to 3 Mo (×2)", "Mo((CH3)3CN)*": "Mo to 4 Mo; N to 3 Mo", "CH3C(CH2)(CH3)N*": "C to 2 Mo; H to 1 Mo; N to 3 Mo"}, "along_the_path": {"before": {"eV_against_the_top_on_the_structures_mesh": -0.2, "parting_Mo1–N14_Å": 2.4, "bonded": "Mo to 5 Mo; C to 3 Mo; H to 1 Mo; C to 1 Mo; N to 3 Mo; N to 2 Mo"}, "top": {"eV_against_the_top_on_the_structures_mesh": 0.0, "parting_Mo1–N14_Å": 3.19, "bonded": "Mo to 4 Mo; C to 3 Mo; H to 1 Mo; C to 1 Mo; N to 3 Mo (×2)"}, "after": {"eV_against_the_top_on_the_structures_mesh": 0.0, "parting_Mo1–N14_Å": 3.31, "bonded": "Mo to 4 Mo; C to 3 Mo; H to 1 Mo; C to 1 Mo; N to 3 Mo (×2)"}}, "at_the_top": {"bonds_to_the_slab_Å": {"Mo1–Mo(s)": [2.41, 2.5, 2.64, 3.03], "C2–Mo(s)": [2.4, 2.49, 2.5], "H3–Mo(s)": [2.08], "C5–Mo(s)": [2.67], "N14–Mo(s)": [2.08, 2.12, 2.16], "N28–Mo(s)": [2.11, 2.19, 2.62]}, "own_bonds_Å": {"C2–H3": 1.14, "C2–C5": 1.6, "C5–C6": 1.53, "C5–C10": 1.53, "C5–N14": 1.5, "C15–C19": 1.53, "C19–C20": 1.54, "C19–C24": 1.53, "Mo1–N28": 2.11, "C19–N28": 1.51}, "bader_charge_e": -2.0, "bader_charges_e": {"Mo1": 0.35, "C2": -0.48, "C5": 0.33, "C6": 0.02, "C10": 0.01, "N14": -1.21, "C15": -0.01, "C19": 0.33, "C20": -0.04, "C24": 0.01, "N28": -1.21}, "work_function_eV": {"clean": 4.84, "with_it": 3.83}, "d_band_centre_of_the_bonded_atoms_when_clean_eV": -0.2, "largest_move_of_a_slab_atom_Å": 0.19, "wavenumbers_cm-1": "49 52 73 90 104 118 119 150 184 211 223 227 230 235 249 265 271 295 312 323 361 369 395 415 469 491 494 500 522 534 573 693 750 800 864 883 895 899 909 923 966 986 989 996 1067 1120 1134 1146 1186 1192 1201 1318 1331 1334 1348 1355 1363 1406 1409 1410 1413 1417 1425 1431 1436 1439 1448 2479 2815 2825 2855 2887 2906 2910 2917 2950 2965 2974 2984 2987 2993 2994 3002 3005", "structure_Å": "Mo1 0.00 0.00 1.86; C2 -2.18 5.14 1.85; H3 -1.28 5.83 2.04; H4 -2.98 5.63 2.46; C5 -1.77 3.75 2.53; C6 -0.57 3.96 3.46; H7 -0.84 4.65 4.28; H8 -0.26 3.00 3.90; H9 0.29 4.38 2.91; C10 -2.93 3.14 3.32; H11 -2.65 2.13 3.67; H12 -3.83 3.03 2.69; H13 -3.17 3.77 4.18; N14 -1.35 2.86 1.39; C15 1.95 -3.46 3.14; H16 2.05 -3.88 4.16; H17 1.90 -4.31 2.43; H18 2.86 -2.87 2.92; C19 0.69 -2.60 3.03; C20 0.81 -1.43 4.03; H21 -0.14 -0.86 4.12; H22 1.64 -0.75 3.74; H23 1.03 -1.80 5.04; C24 -0.55 -3.43 3.38; H25 -0.63 -4.31 2.72; H26 -0.49 -3.80 4.42; H27 -1.47 -2.84 3.26; N28 0.56 -2.02 1.65; Mo(s) -0.88 -1.51 0.07; Mo(s) -1.72 1.11 0.18; Mo(s) 1.96 -1.55 0.14; Mo(s) 1.12 1.03 -0.01; Mo(s) -2.66 3.69 0.01; Mo(s) -3.57 6.20 0.07; Mo(s) -0.81 6.15 0.04; Mo(s) 0.15 3.54 0.06; Mo(s) 0.15 -4.06 0.04"}}, "notes": ["Whatever has over nine atoms other than H is in a wider cell than the rest. Each energy is taken against its own cell's clean slab."], "doubts": ["Some of these results are doubtful; see the notes after them."], "notes_on_the_results": {"doubts": ["Mo(CH3C(CH2)(CH3)N)((CH3)3CN)* has a ligand that touches its Mo only by another atom than the usual N, which is 3.43 Å away.", "Mo((CH3)3CN)* has a ligand that touches its Mo only by another atom than the usual N, which is 3.47 Å away.", "Mo((CH3)3CN)* is 0.47 eV higher in rev-vdW-DF2 in the lowest pose found with no bond past the usual limit.", "On a rigid slab the saddle has no imaginary mode, so its lowest one is left out of the rates."]}, "run_times": ["a search for a fragment's poses with the learned potential PET-MAD (128 atoms): 395 s on 16 vCPUs (AMD EPYC).", "a search for a step's saddles with the learned potential PET-MAD (128 atoms): 1,478 s on 16 vCPUs (AMD EPYC).", "rev-vdW-DF2 search for a saddle and its ends in our DFT code, with the learned potential PET-MAD choosing the steps, 2 runs (128 atoms): 798 to 1,340 s each on 16 vCPUs (AMD EPYC).", "rev-vdW-DF2 relaxation of a slab in our DFT code (100 atoms): 112 s on 16 vCPUs (AMD EPYC).", "rev-vdW-DF2 single point on a slab in our DFT code, with a search for lower electronic states, 3 runs (100 to 128 atoms): 64 to 610 s each on 16 vCPUs (AMD EPYC).", "r²SCAN+rVV10 single point on a slab in our DFT code, with a search for lower electronic states, 2 runs (100 to 128 atoms): 253 to 405 s each on 16 vCPUs (AMD EPYC).", "optB88-vdW single point on a slab in our DFT code, with a search for lower electronic states, 2 runs (100 to 128 atoms): 78 to 99 s each on 16 vCPUs (AMD EPYC).", "RPBE single point on a slab in our DFT code, with a search for lower electronic states, 2 runs (100 to 128 atoms): 63 to 85 s each on 16 vCPUs (AMD EPYC).", "searches for saddles and their ends with a learned potential, and not DFT (128 atoms): 24 s on one shared H100.", "rev-vdW-DF2 force constants of an adsorbate by finite differences in our DFT code, 5 runs (128 atoms): 963 to 1,254 s each on 16 vCPUs (AMD EPYC)."]}